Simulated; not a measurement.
{"formula": "KNiH9C2O10", "space_group": "P-1", "property": "refractive index and optical absorption", "method": {"name": "r²SCAN+U by independent particles, moved to HSE06's gap, without excitons, local fields, phonons or spin–orbit coupling", "program": "dft", "known_error": "We have no test on magnets, and in our tests on 54 other crystals with direct gaps over 1.2 eV, it missed the refractive index measured below the gap by 3% on average."}, "notes": ["In a magnet one shift for all transitions is crude, and those within an ion's own shell, which colour many such crystals, are missing.", "The onsets share the error of HSE06's gap. In our tests on 44 magnetic insulators of 3d metals, HSE06 missed the measured gap, mostly an edge of absorption, by 0.7 eV on average, and was usually too wide.", "Coordinates of k are in the reciprocal axes of the conventional cell.", "The remaining notes are on the crystal's structure and ground state.", "In our tests on oxides of divalent Mn or Ni, the gap in r²SCAN with a U was mostly too narrow, by up to 1.8 eV.", "r²SCAN+U can choose the wrong magnetic order, or give one to a crystal that really has none."], "caution": "The crystal's structure or ground state is in some doubt; see the notes after the results.", "values": {"refractive_index_at_long_wavelengths": 1.55, "electronic_permittivity": 2.41, "refractive_index_at_589_nm": 1.56, "refractive_index_at_589_nm_by_polarisation": {"at 56° from b": 1.47, "at 29° from a": 1.59, "at 37° from b": 1.62}, "birefringence_at_long_wavelengths": 0.143, "birefringence_at_589_nm": 0.149, "abbe_number": 71, "onset_of_direct_absorption_at_1_per_μm_eV": 6.34, "onset_above_band_gap_eV": 0.43, "onset_of_direct_absorption_at_10_per_μm_eV": 7.64, "direct_absorption_at_589_nm_per_μm": 0, "efficiency_of_an_ideal_solar_cell_0.5_μm_thick_by_direct_absorption_percent": 0.0}, "structure": {"cell": {"a": 5.335, "b": 6.618, "c": 6.928, "alpha": 63.34, "beta": 90.42, "gamma": 72.32}, "sites": [["K", "1a", 0, 0, 0], ["Ni", "1h", 0.5, 0.5, 0.5], ["H", "1c", 0, 0.5, 0], ["H", "2i", -0.0076, 0.3398, 0.4243], ["H", "2i", 0.1997, 0.7941, 0.5956], ["H", "2i", 0.3641, 0.2536, 0.8734], ["H", "2i", 0.4238, 0.0855, 0.7559], ["C", "2i", 0.3695, 0.3086, 0.2053], ["O", "2i", 0.1381, 0.7321, 0.504], ["O", "2i", 0.1998, 0.3279, 0.0536], ["O", "2i", 0.2831, 0.4387, 0.2983], ["O", "2i", 0.3945, 0.8386, 0.7497], ["O", "2i", 0.4694, 0.2117, 0.7721]], "relaxed_in": "r²SCAN+U (U = 2.4 eV on Ni)", "starting_structure": "a calculated one from the Open Quantum Materials Database"}, "ground_state": {"method": "r²SCAN+U", "program": "dft", "energy_above_hull_meV_per_atom": 0, "magnetic_order": "ferromagnetic", "kind_of_order_is_decided_in_this_method": false}, "notes_on_the_results": {"notes": ["Every transition is moved up by 1.31 eV, which makes the least direct gap 6.34 eV, as in HSE06. The band gap in HSE06 is 5.92 eV, and without a phonon or the flip of a spin nothing is absorbed between the two.", "The transition across r²SCAN+U's least direct gap, at a point near k = (0.4, 0.42, −0.21), is weak: its Kane energy 2|p|²/m is 0.12 eV, as a mean over polarisations. The first transition at that point whose mean Kane energy is 1 eV or more lies 2.30 eV higher.", "Some polarisation reaches 1 per μm at 6.34 eV, and at 6.77 eV all of them do, a spread of 0.43 eV. The first polarisation lies at 34° from c and the last at 57° from b, 81° apart.", "Up to 13 eV, the mean ε₂, smoothed, has peaks of 0.50 at 7.7 eV and 3.1 at 9.2 eV.", "The remaining notes are on the crystal's structure and ground state.", "The magnetic order is undecided, since the lowest states are too close to rank with confidence.", "The gap depends on the order: in r²SCAN+U and on the same k-points, another state, with opposed spins and no net moment, has a gap that is 0.13 eV wider."]}, "run_times": {"this_property": ["HSE06 single point with band energies (23 atoms, 36 k-points, bands at 8 k-points, spin-polarised): 41 s on 16 vCPUs (AMD EPYC).", "r²SCAN+U single point with independent-particle optics, 2 runs (23 atoms, 210 k-points, spin-polarised): 53 s (1 k-point for the optics, 42 empty bands) and 16 min (58 empty bands) on 16 vCPUs (AMD EPYC).", "Together these used 4.8 vCPU-hours."]}}